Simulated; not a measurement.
{"formula": "Y2Pd4ZnSi3", "space_group": "P-4m2", "property": "relaxed structure and formation energy", "method": {"name": "r²SCAN", "program": "dft", "known_error": "On alloys and other crystals with few anions or none in our tests, it missed measured formation enthalpies by 0.05 eV per atom and volumes by 1.5% on average. Its competing phases and elements may have used any of our builds. Put on one zero, their energies agreed within 0.13 meV per atom in nine of ten, but about one magnetic run in fifty ended in another state."}, "notes": ["A learned potential took the relaxation's first steps, and DFT finished it. No distortion of lower symmetry was looked for, except any that an order of spins or orbitals brings, so the crystal may be unstable against one.", "The hull is built from a list of measured and predicted phases of these elements, in the same method. Most of those were relaxed by a learned potential and then loosely by DFT, which in a few left the potential's cell as it was.", "In our tests the cohesive energies of 22 transition metals missed by 0.4 eV per atom on average, and a compound carries its elements' errors in proportion.", "The states at the Fermi level are averaged over about 0.1 eV.", "A label such as Pd1 counts that element's sites, in the structure's order.", "Our list of phases has no other structure of this formula, so none was compared."], "values": {"formation_energy_eV_per_atom": -0.889, "energy_above_hull_meV_per_atom": 34, "cohesive_energy_eV_per_atom": 4.9, "band_gap_eV": 0.0, "states_at_fermi_level_per_eV_per_atom": 0.46, "unenhanced_sommerfeld_coefficient_mJ_per_K2_per_mol_of_atoms": 1.08, "density_g_per_cm3": 7.23, "volume_Å3_per_atom": 17.3, "magnetic_order": "none", "dimensions_of_bonding": 3, "is_polar": false, "nearest_neighbours_Å": {"Pd–Si": 2.35, "Pd–Zn": 2.48, "Y–Pd": 3.15}, "neighbours": {"Y": "8 Pd (4 at 3.15 and 4 at 3.27 Å), 6 Si (4 at 3.17 and 2 at 3.25 Å) and 2 Zn at 3.25 Å [1 more Si at 3.84 Å]", "Pd1 and Pd2": "4 Si at 2.46 Å, 4 Pd at 2.94 Å and 4 Y at 3.27 Å", "Pd3": "3 Si (1 at 2.35 and 2 at 2.48 Å), 2 Zn at 2.48 Å and 4 Y at 3.15 Å", "Zn": "4 Pd at 2.48 Å, 4 Si at 2.94 Å and 4 Y at 3.25 Å [distorted cuboctahedron]", "Si1": "4 Pd at 2.48 Å, 4 Zn at 2.94 Å and 4 Y at 3.25 Å [distorted cuboctahedron]", "Si2": "5 Pd (1 at 2.35 and 4 at 2.46 Å) and 4 Y at 3.17 Å"}, "shortest_distances_of_other_pairs_Å": {"Si–Si": 3.95}, "lowest_mixture_of_other_formulas": [{"formula": "YPd2Si2", "space_group": "I4/mmm", "share_of_atoms": 0.5, "formation_energy_eV_per_atom": -0.976, "structure_is_from": "the Materials Project"}, {"formula": "YPdSi", "space_group": "Pmmn", "share_of_atoms": 0.3, "formation_energy_eV_per_atom": -1.052, "structure_is_from": "the Materials Project"}, {"formula": "PdZn", "space_group": "P4/mmm", "share_of_atoms": 0.2, "formation_energy_eV_per_atom": -0.596, "structure_is_from": "the Materials Project"}], "energy_above_that_mixture_meV_per_atom": 34}, "structure": {"cell": {"a": 4.153, "c": 10.033}, "sites": [["Y", "2g", 0, 0.5, 0.2514], ["Pd", "1a", 0, 0, 0], ["Pd", "1b", 0.5, 0.5, 0], ["Pd", "2g", 0, 0.5, 0.6346], ["Zn", "1c", 0.5, 0.5, 0.5], ["Si", "1d", 0, 0, 0.5], ["Si", "2g", 0, 0.5, 0.8686]], "relaxed_in": "r²SCAN", "before_relaxation": {"source": "a calculated one from the Alexandria database", "space_group": "P-4m2", "cell": {"a": 4.185, "c": 10.07}, "sites": [["Y", "2g", 0, 0.5, 0.2515], ["Pd", "1a", 0, 0, 0], ["Pd", "1b", 0.5, 0.5, 0], ["Pd", "2g", 0, 0.5, 0.6354], ["Zn", "1c", 0.5, 0.5, 0.5], ["Si", "1d", 0, 0, 0.5], ["Si", "2g", 0, 0.5, 0.8694]]}}, "notes_on_the_results": {"notes": ["The formation energy is relative to hcp Y (ferromagnetic in r²SCAN, unlike the real metal; the moments lower that metal by about 40 meV per Y atom), fcc Pd (ferromagnetic in r²SCAN, unlike the real metal; the moments lower that metal by about 10 meV per Pd atom), hcp Zn and diamond Si.", "No lower state came from starting with parallel or opposed spins."]}, "run_times": {"relaxation_and_ground_state": ["The learned potential PET-MAD, first guess at the structure, which DFT may not use (10 atoms): 12 s on 4 vCPUs (AMD EPYC).", "r²SCAN single point, 10 runs: from 12 s (10 atoms, 196 k-points, light settings) to 54 s (20 atoms, 98 k-points, spin-polarised, light settings) on 4 vCPUs (AMD EPYC), summing to 3.7 min.", "r²SCAN single point, 2 runs (20 atoms, spin-polarised, light settings): 23 s (108 k-points) and 27 s (128 k-points) on 16 vCPUs (AMD EPYC).", "r²SCAN relaxation, 2 runs (10 atoms): 10 s (256 k-points, 5 steps) and 14 s (576 k-points, 4 steps) on 16 vCPUs (AMD EPYC).", "r²SCAN single point with band energies (10 atoms, 256 k-points, bands at 144 k-points): 14 s on 16 vCPUs (AMD EPYC).", "Together these used 39 vCPU-minutes."]}}